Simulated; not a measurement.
{"formula": "PdAg", "space_group": "C2/m", "property": "optical response and colour of a metal", "method": {"name": "r²SCAN", "program": "dft", "known_error": "In our tests on 21 metals, its reflectance near 633 nm missed the measured one by 4 percentage points in the median, but by 19 to 28 in copper, TiN and AuAl₂, and in an earlier test by 38 in VN."}, "notes": ["The spectrum is that of independent particles, without local fields or spin–orbit coupling. The free electrons' damping isn't calculated, but taken as 0.1 eV. The transitions between bands are smeared by 0.1 eV, and their lifetimes, which would smooth peaks and dips, are left out.", "A reflectance is a flat surface's at normal incidence, and the colour is that of its mirror reflection in daylight. They and ε are means over polarisations. The film is free-standing and has that mean ε, and the sunlight is AM1.5G. The sphere is far smaller than the wavelength, and a value for a range is a mean over photon energy.", "r²SCAN puts the filled d bands of Ag too high, so any transitions from them begin too low, in a true metal by some tenths of an eV.", "The lowest plasmon is taken as the first energy at which ε₁ rises through zero with an ε₂ under 2, or under 5 if that zero is sharp."], "structure": {"cell": {"a": 9.372, "b": 2.842, "c": 4.886, "beta": 100.36}, "sites": [["Pd", "4i", 0.1273, 0, 0.3782], ["Ag", "4i", 0.377, 0, 0.1278]], "relaxed_in": "r²SCAN", "starting_structure": "a calculated one from the Alexandria database"}, "values": {"unscreened_plasma_energy_of_free_electrons_eV": 5.58, "least_unscreened_plasma_energy_over_polarisations_eV": 5.03, "polarisation_of_plasmon_and_onset": "in the direction in which the crystal conducts best", "lowest_plasmon_eV": null, "interband_onset_eV": null, "reflectance_percent": {"450 nm": 52, "550 nm": 56, "633 nm": 61, "650 nm": 61}, "permittivity_at_633_nm": {"ε1": -7.1, "ε2": 17}, "interband_ε2": {"0.5 eV": 30, "0.75 eV": 28, "1 eV": 25, "1.25 eV": 22, "1.5 eV": 24, "2 eV": 16, "3 eV": 10, "5 eV": 4.7}, "plasmonic_quality_−ε1/ε2_at_633_nm": 0.41, "colour_CIELAB": {"L*": 80, "a*": 2, "b*": 4, "C*": 5}, "sunlight_absorbed_by_an_opaque_piece_percent": 37, "daylight_through_a_10_nm_film_percent": 29, "width_of_hyperbolic_range_eV": 0.0, "absorption_of_a_small_sphere_in_water_um2_per_um3": {"400 to 700 nm": 20, "700 to 1350 nm": 5.6}, "mean_interband_ε2_from_800_to_2500_nm": 25}, "ground_state": {"method": "r²SCAN", "program": "dft", "energy_above_hull_meV_per_atom": 8, "magnetic_order": "none"}, "notes_on_the_results": {"notes": ["The free electrons' plasma energy is 5.58 eV (6.0 along b, 5.7 at 21° from c and 5.0 at 11° from a). The plasmon is given for light polarised in the direction in which the crystal conducts best. That polarisation's ε₁ first rises through zero at 6.77 eV, but with an ε₂ of 2.4 that is too damped to count as a plasmon. With such a loss a zero counts only if its width is under a fifth of its energy, and this one's width is 3.59 eV. That polarisation has no plasmon up to 24 eV.", "For light polarised in the direction in which the crystal conducts best, the ε₂ of the transitions between bands is already over 1 at 0.3 eV, the lowest energy that is looked at, so no onset is given.", "At 633 nm, depending on the polarisation, the reflectance runs from 57 to 63%, a contrast of 6 points.", "The absorption of a small sphere of it in water has no strong, clear peak between 0.5 and 5 eV, but rises to 101 μm² per μm³ by 5 eV. The sphere's plasmon needs ε₁ near −3.5 and a small ε₂.", "From 1.28 eV to 1.50 eV, ε₁ is negative for one polarisation and positive for another, and that is the widest of several such stretches. But to count as hyperbolic it has to be larger in size than ε₂ in both, and no such range is 0.05 eV wide. Within that stretch it comes nearest at 1.40 eV, where ε is −11 + 24i at 21° from c and 3.6 + 28i at 11° from a.", "The remaining notes are on the crystal's structure and ground state.", "The crystal lies 8 meV per atom above another structure of this formula, one from the Materials Project in space group R-3m."]}, "run_times": {"this_property": ["r²SCAN single point with independent-particle optics (4 atoms, 972 k-points, 69 bands, k·p interpolation between the k-points): 2.5 min on 4 vCPUs (Intel Xeon)."]}}